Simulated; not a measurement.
{"material": "Pt(111) on TaN-ended Ta₂N(−12−11) (ε-Fe₂N structure)", "family": "metal films on ceramics with which they would react", "design": {"metal": "Pt(111)", "substrate": "Ta2N(-12-11):TaN"}, "interface": "Pt(111) on TaN-ended Ta₂N(−12−11) (ε-Fe₂N structure)", "metal_structure": "fcc", "model": "A clean film on a clean face, at 0 K. It is strained to a common cell with at least six of its atoms to a layer, and never to a smaller one or a multiple of that, even where the two lattices match, so it usually meets the face at many different sites. The work of adhesion is the work to part them, or twice the metal's surface energy if that is less. The contact angle follows from it by the Young–Dupré equation.", "method": "r²SCAN+rVV10 with PAW at 450 eV, in the DFT code. The learned potential PET-MAD searched for the face's reconstruction and the film's placing, and DFT relaxed the lowest that it found, with the ceramic's lower half held and the film's outer layers rigid. There is no dipole correction. Each material's crystal and surface energy, and an insulator's band edges, were calculated once beforehand, and aren't among this design's timed runs.", "check_against_measurements": {"summary": "This method failed its check. On 45 pairs that would react, changes in the work of adhesion were 1.3 J/m² from those of liquid drops, mostly read at second hand, where 0.45 was allowed and predicting none gives 0.94. Under half of the large changes had the right sign. The drops' works were divided by 0.78, for temperature. A real drop lies on the products of its reaction, while this film lies on the unreacted crystal. The angle was not scored, and the height and any barrier are unchecked.", "properties": {}}, "warnings": ["This face's ending names its highest atoms, or an ionic crystal's highest cation, which needn't make up its whole outer plane."], "work_of_adhesion_J_per_m2": 4.2, "work_to_part_J_per_m2": 5.01, "work_to_part_before_sides_relax_J_per_m2": 6.33, "work_to_part_by_PET_MAD_J_per_m2": 4.42, "given_back_as_sides_relax_J_per_m2": {"film": 0.33, "ceramic": 0.99}, "contact_angle_degrees": 0, "metal_surface_energy_J_per_m2": 2.1, "ceramic_surface_energy_mean_of_both_faces_J_per_m2": 2.78, "first_layer_above_highest_ceramic_atom_angstrom": 2.17, "first_layer_to_nearest_ceramic_atom": {"Pt–Ta": {"least_angstrom": 2.52, "mean_angstrom": 2.63, "film_atoms": 8, "film_atoms_near_the_least": 8, "near_means_within_angstrom": 0.35}, "Pt–N": {"least_angstrom": 3.08, "mean_angstrom": 3.34, "film_atoms": 8, "film_atoms_near_the_least": 6, "near_means_within_angstrom": 0.35}}, "in_the_top_angstrom_of_a_cell_of_the_bare_face": "2 N and 6 Ta", "area_angstrom2": 51.1, "film_principal_strains": [0.0058, -0.0492], "angle_as_laid_between_film_shortest_in_plane_bond_and_face_shortest_repeat_degrees": 19.3, "k_mesh": [4, 4, 1], "crystals": ["Ta₂N is indexed in P-31m, with a = 5.279 Å, c = 4.921 Å, as DFT relaxed it. It started from the Materials Project's entry mp-1079438, which PET-MAD relaxed first."], "structure_relaxed_by_PET_MAD": {"cell_angstrom": [[-1.424, 7.075, 0.0], [-7.217, 0.0, 0.0], [0.0, 0.0, 28.504]], "elements": ["Ta", "Ta", "Ta", "N", "N", "Ta", "Ta", "Ta", "N", "Ta", "Ta", "Ta", "N", "N", "Ta", "Ta", "Ta", "N", "Ta", "Ta", "Ta", "N", "N", "Ta", "Ta", "Ta", "N", "Ta", "Ta", "Ta", "N", "N", "Ta", "Ta", "Ta", "N", "Pt", "Pt", "Pt", "Pt", "Pt", "Pt", "Pt", "Pt", "Pt", "Pt", "Pt", "Pt", "Pt", "Pt", "Pt", "Pt", "Pt", "Pt", "Pt", "Pt", "Pt", "Pt", "Pt", "Pt", "Pt", "Pt", "Pt", "Pt", "Pt", "Pt", "Pt", "Pt"], "positions_angstrom": [[-6.822, 5.588, 13.676], [-1.435, 3.203, 13.631], [-3.417, 0.79, 13.645], [-1.634, 5.256, 13.31], [-5.463, 0.574, 13.315], [-5.696, 2.695, 13.473], [-3.757, 5.064, 13.464], [-0.372, 0.311, 13.418], [-1.882, 1.545, 12.344], [-3.397, 2.783, 11.353], [-1.478, 5.117, 11.242], [-5.306, 0.441, 11.246], [-5.528, 2.578, 11.198], [-3.616, 4.916, 11.198], [-3.778, 7.05, 10.988], [-7.65, 2.307, 10.986], [-5.724, 4.686, 11.011], [-7.195, 5.893, 9.944], [-0.046, 0.038, 8.975], [-5.332, 2.397, 8.974], [-3.403, 4.754, 8.974], [-3.608, 6.893, 8.788], [-7.47, 2.177, 8.788], [-7.63, 4.303, 8.619], [-5.725, 6.631, 8.619], [-2.381, 1.95, 8.574], [-3.9, 3.191, 7.622], [-5.412, 4.431, 6.736], [-3.42, 6.739, 6.606], [-7.279, 2.023, 6.606], [-7.477, 4.166, 6.297], [-5.561, 6.509, 6.298], [-4.422, 1.505, 6.499], [-2.348, 4.039, 6.504], [-7.742, 6.339, 6.347], [-0.527, 0.43, 5.5], [-12.587, 7.332, 16.109], [-14.74, 9.122, 16.001], [-10.093, 8.315, 15.678], [-14.232, 11.704, 15.684], [-16.827, 10.959, 16.083], [-12.178, 10.021, 15.391], [-16.55, 13.603, 16.035], [-11.806, 12.715, 15.981], [-11.0, 7.094, 18.389], [-13.16, 8.856, 18.352], [-15.712, 7.982, 18.394], [-12.776, 11.489, 18.295], [-15.291, 10.614, 18.392], [-10.649, 9.735, 18.313], [-14.946, 13.243, 18.412], [-17.489, 12.391, 18.418], [-9.416, 6.801, 20.738], [-11.576, 8.57, 20.738], [-14.104, 7.686, 20.738], [-11.208, 11.223, 20.738], [-13.736, 10.339, 20.738], [-16.264, 9.454, 20.738], [-13.368, 12.992, 20.738], [-15.896, 12.107, 20.738], [-12.541, 7.391, 23.004], [-14.701, 9.16, 23.004], [-10.013, 8.275, 23.004], [-14.334, 11.812, 23.004], [-16.862, 10.928, 23.004], [-12.173, 10.044, 23.004], [-16.494, 13.581, 23.004], [-11.805, 12.697, 23.004]]}, "structure_relaxed_by_DFT": {"cell_angstrom": [[-1.424, 7.075, 0.0], [-7.217, 0.0, 0.0], [0.0, 0.0, 28.504]], "elements": ["Ta", "Ta", "Ta", "N", "N", "Ta", "Ta", "Ta", "N", "Ta", "Ta", "Ta", "N", "N", "Ta", "Ta", "Ta", "N", "Ta", "Ta", "Ta", "N", "N", "Ta", "Ta", "Ta", "N", "Ta", "Ta", "Ta", "N", "N", "Ta", "Ta", "Ta", "N", "Pt", "Pt", "Pt", "Pt", "Pt", "Pt", "Pt", "Pt", "Pt", "Pt", "Pt", "Pt", "Pt", "Pt", "Pt", "Pt", "Pt", "Pt", "Pt", "Pt", "Pt", "Pt", "Pt", "Pt", "Pt", "Pt", "Pt", "Pt", "Pt", "Pt", "Pt", "Pt"], "positions_angstrom": [[-6.764, 5.558, 13.646], [-1.439, 3.214, 13.605], [-3.418, 0.799, 13.605], [-1.6, 5.27, 13.263], [-5.47, 0.55, 13.26], [-5.654, 2.685, 13.411], [-3.737, 5.034, 13.407], [-0.346, 0.29, 13.507], [-1.867, 1.542, 12.331], [-3.402, 2.795, 11.311], [-1.454, 5.12, 11.218], [-5.295, 0.425, 11.215], [-5.535, 2.578, 11.189], [-3.613, 4.927, 11.188], [-3.79, 7.065, 10.973], [-7.666, 2.33, 10.973], [-5.721, 4.69, 10.991], [-7.184, 5.886, 9.928], [-0.046, 0.038, 8.975], [-5.332, 2.397, 8.974], [-3.403, 4.754, 8.974], [-3.608, 6.893, 8.788], [-7.47, 2.177, 8.788], [-7.63, 4.303, 8.619], [-5.725, 6.631, 8.619], [-2.381, 1.95, 8.574], [-3.9, 3.191, 7.622], [-5.412, 4.431, 6.736], [-3.42, 6.739, 6.606], [-7.279, 2.023, 6.606], [-7.477, 4.166, 6.297], [-5.561, 6.509, 6.298], [-4.422, 1.505, 6.499], [-2.348, 4.039, 6.504], [-7.742, 6.339, 6.347], [-0.527, 0.43, 5.5], [-12.621, 7.314, 16.032], [-14.782, 9.106, 15.9], [-10.137, 8.343, 15.656], [-14.219, 11.682, 15.661], [-16.826, 10.983, 16.032], [-12.192, 10.022, 15.36], [-16.55, 13.595, 15.992], [-11.803, 12.748, 15.882], [-11.014, 7.088, 18.279], [-13.178, 8.852, 18.222], [-15.732, 7.977, 18.295], [-12.792, 11.483, 18.174], [-15.299, 10.607, 18.284], [-10.668, 9.732, 18.21], [-14.963, 13.232, 18.317], [-17.51, 12.388, 18.317], [-9.452, 6.769, 20.608], [-11.612, 8.538, 20.608], [-14.14, 7.654, 20.608], [-11.244, 11.191, 20.608], [-13.772, 10.307, 20.608], [-16.3, 9.422, 20.608], [-13.404, 12.96, 20.608], [-15.932, 12.075, 20.608], [-12.577, 7.359, 22.874], [-14.738, 9.128, 22.874], [-10.049, 8.243, 22.874], [-14.37, 11.78, 22.874], [-16.898, 10.896, 22.874], [-12.209, 10.012, 22.874], [-16.53, 13.549, 22.874], [-11.841, 12.665, 22.874]]}, "work_of_adhesion_is_capped": "The calculated work to part is larger than the metal's own work of cohesion, so the work of adhesion is the latter. The work to part is the interface's, and a margin of under about 0.1 J/m² doesn't settle which would break first.", "notes_on_the_results": {"warnings": ["By PET-MAD's energies of known phases, these two would react, by 0.45 eV an atom. This is their contact before any new phase has grown."]}, "run_times": ["search of a film's placings with PET-MAD (68 atoms): 50 s on 16 vCPUs (Intel Xeon).", "r²SCAN+rVV10 relaxation of a slab, 5 runs (32 to 68 atoms): 34 to 375 s each on 16 vCPUs (Intel Xeon)."]}